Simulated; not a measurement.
{"formula": "HgCdGe2O6", "space_group": "C2/c", "property": "refractive index and optical absorption", "method": {"name": "r²SCAN by independent particles, moved to HSE06's gap, without excitons, local fields, phonons or spin–orbit coupling", "program": "dft", "known_error": "In our tests on 54 crystals with direct gaps over 1.2 eV, it missed the refractive index measured below the gap by 3% on average, while Abbe numbers were about a quarter too high, and absorption near the edge was often only half the measured."}, "notes": ["If p, d or f levels of Hg form a band edge, spin–orbit coupling mixes them, which can brighten a weak or forbidden transition, though not one that parity forbids, and can shrink the spread between polarisations.", "The onsets share the error of HSE06's gap. In our tests on 31 oxides and halides of Zn, Cd, Ga, In, Ge, Sn or Sb, HSE06's gap was nearly always narrower than the measured one, by 0.55 eV on average.", "The remaining notes are on the crystal's structure and ground state.", "The gap of an oxide of Zn, Cd, In or tetravalent Sn in r²SCAN is often half the real one."], "structure": {"cell": {"a": 10.456, "b": 9.951, "c": 5.617, "beta": 109.03}, "sites": [["Hg", "4e", 0, 0.221, 0.25], ["Cd", "4e", 0, 0.5981, 0.25], ["Ge", "8f", 0.2, 0.0801, 0.7428], ["O", "8f", 0.125, 0.4218, 0.1515], ["O", "8f", 0.124, 0.2341, 0.6247], ["O", "8f", 0.1375, 0.0368, 0.991]], "relaxed_in": "r²SCAN", "starting_structure": "a calculated one from the Alexandria database"}, "values": {"refractive_index_at_long_wavelengths": 1.89, "electronic_permittivity": 3.59, "refractive_index_at_589_nm": 1.94, "refractive_index_at_589_nm_by_polarisation": {"at 19° from a": 1.89, "along b": 1.91, "at 38° from c": 2.01}, "birefringence_at_long_wavelengths": 0.106, "birefringence_at_589_nm": 0.112, "abbe_number": 29, "onset_of_direct_absorption_at_1_per_μm_eV": 3.8, "onset_above_band_gap_eV": 0.69, "onset_of_direct_absorption_at_10_per_μm_eV": 4.6, "direct_absorption_at_589_nm_per_μm": 0, "efficiency_of_an_ideal_solar_cell_0.5_μm_thick_by_direct_absorption_percent": 0.8}, "ground_state": {"method": "r²SCAN", "program": "dft", "energy_above_hull_meV_per_atom": 1, "magnetic_order": "none"}, "notes_on_the_results": {"notes": ["Every transition is moved up by 1.04 eV, which makes the least direct gap 3.23 eV, as in HSE06. The band gap in HSE06 is 3.12 eV, and without phonons nothing is absorbed between the two.", "The transition across r²SCAN's least direct gap, at Γ, is weak: its Kane energy 2|p|²/m is 0.04 eV, as a mean over polarisations. The first transition at that point whose mean Kane energy is 1 eV or more lies 1.26 eV higher.", "Direct absorption that is under 1 per μm, but can still matter in a thick piece, begins at the least direct gap of 3.23 eV.", "Some polarisation reaches 1 per μm at 3.68 eV, and at 4.10 eV all of them do, a spread of 0.43 eV. The first polarisation lies along b and the last at 49° from c, 90° apart.", "Up to 10 eV, the mean ε₂, smoothed by 0.1 eV, has a peak of 3.1 at 7.8 eV.", "Sunlight (AM1.5G) offers 1.3 mA/cm² above the band gap of 3.12 eV, of which a film 500 nm thick on a mirror, with no reflection at its front, absorbs 0.3 by direct transitions. With only the radiative loss of a perfect absorber with that gap, a film's efficiency would be 0.8%."]}, "run_times": {"this_property": ["HSE06 single point with band energies (20 atoms, 36 k-points, bands at 6 k-points): 31 s on 16 vCPUs (AMD EPYC).", "r²SCAN single point with independent-particle optics (20 atoms, 60 k-points, 30-point k-mesh for the optics, 164 bands, k·p interpolation between the k-points): 37 s on 4 vCPUs (AMD EPYC).", "r²SCAN single point with independent-particle optics (20 atoms, 60 k-points, 1 k-point for the optics, 29 empty bands): 15 s on 4 vCPUs (AMD EPYC).", "Together these used 12 vCPU-minutes."]}}